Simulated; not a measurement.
{"formula": "NaPb2CeTe4", "space_group": "P2/m", "property": "orbital make-up of the electronic states", "method": {"name": "r²SCAN+rVV10, with Löwdin's projections of the states", "program": "our DFT code", "known_error": "In our tests on 61 crystals, our DFT code and VASP agreed within 0.05 eV on a centre and 1 point on a share nine times in ten, but another choice of orbitals often changes a share by 10 to 60% of itself, and typically moves a centre by 0.1 eV, or by 0.3 for an early metal's d and 0.7 for a metal's p."}, "notes": ["Our DFT code projects the states on free atoms' orbitals, made orthogonal by Löwdin's method, and our own script averages over energy, so counts and shares are approximate.", "The values leave out spin–orbit coupling.", "The remaining notes are on the crystal's structure and ground state.", "r²SCAN leaves the 4f electron of trivalent Ce at the Fermi level, which can make an insulator a metal. A partly filled 4f shell has several states in r²SCAN, and a calculation can end in one that is up to 0.1 eV per atom above the lowest.", "The ground state's two gaps alone don't show whether spin–orbit coupling has inverted the bands.", "With spin–orbit coupling a gap in r²SCAN+rVV10 is usually too narrow, unless the bands are inverted, so it needn't be nearer the real one than the gap without.", "r²SCAN+rVV10 can choose the wrong magnetic order, or give one to a crystal that really has none."], "caution": "The crystal's structure or ground state is in some doubt; see the notes after the results.", "structure": {"cell": {"a": 7.834, "b": 4.576, "c": 7.972, "beta": 108.85}, "sites": [["Na", "1a", 0, 0, 0], ["Pb", "1f", 0, 0.5, 0.5], ["Pb", "1g", 0.5, 0, 0.5], ["Ce", "1e", 0.5, 0.5, 0], ["Te", "2m", 0.2527, 0, 0.7559], ["Te", "2n", 0.2529, 0.5, 0.2456]], "relaxed_in": "r²SCAN+rVV10", "starting_structure": "a calculated one from the Alexandria database"}, "values": {"filled_shells": null, "shares_of_the_band_edges_percent": null}, "ground_state": {"method": "r²SCAN+rVV10", "program": "our DFT code", "energy_above_hull_meV_per_atom": 33, "magnetic_order": "ferromagnetic", "kind_of_order_is_decided_in_this_method": false}, "notes_on_the_results": {"notes": ["A run for this analysis departs from the ground state's: a moment differs by 2.09 μB. So one of the two isn't converged, or they are in different states. For that reason its figures, which follow, don't count as the crystal's values. Filled states per atom, of the shells that this analysis covers, with their centre, and in brackets their mean energies around the 10% and the 90% mark: Pb 6s, 2.0 electrons at −7.60 eV (−10.17 to −2.02); Pb 6p, 1.7 electrons at −3.52 eV (−10.07 to −1.67); Ce 5d, 1.8 electrons at −2.86 eV (−9.42 to −1.07); Ce 4f, 1.3 electrons at −0.14 eV (−1.37 to 0.00); Te 5s, 1.7 electrons at −10.66 eV (−11.38 to −8.72); Te 5p, 4.6 electrons at −2.03 eV (−3.81 to −0.81). Energies are from the valence-band top, and states are counted down to −12 eV, or −17 for Pb 6s, Pb 6p, Ce 5d, Te 5s and Te 5p. A shell may have gaps between its marks, and a little weight in a distant band can pull either one far out. The d shell of Ce is wide enough to take in part of its neighbours' states, so its count can be too high.", "A run for this analysis departs from the ground state's: a moment differs by 2.09 μB. So one of the two isn't converged, or they are in different states. For that reason its figures, which follow, don't count as the crystal's values. States within 0.3 eV of the valence-band top: 97% Ce 4f and 2% Te 5p. The highest filled state itself is 100% Ce 4f. States within 0.3 eV of the conduction-band bottom: 90% Ce 4f, 3% Pb 6p, 3% Ce 5d and 2% Te 5p. The lowest empty state itself is 76% Ce 4f, 13% Ce 5d and 8% Pb 6p. The analysis covers only Pb 6s, Pb 6p, Ce 5d, Ce 4f, Te 5s and Te 5p, so any other shell, such as the s of Na and Ce, counts among the other orbitals, however large its part. The other spin's edge lies 0.16 eV below the top and 0.52 eV above the bottom. The top and the bottom have the same spin.", "The remaining notes are on the crystal's structure and ground state.", "The magnetic order is undecided, since the lowest states are too close to rank with confidence.", "The magnetic order is in doubt, since the runs that ranked the orders may have filled the orbitals differently.", "Beside the open 4f shell of trivalent Ce, the gap in r²SCAN+rVV10 usually opens at the 4f levels, and one of this size was typically a third of HSE06's in our tests."]}, "run_times": {"this_property": ["Our DFT code, r²SCAN+rVV10 single point with density of states, 2 runs (8 atoms, 768-point k-mesh for the density of states, spin-polarised): 2.2 min (112 k-points) and 6.0 min (324 k-points) on 16 vCPUs."]}}